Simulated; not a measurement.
{"formula": "Y3CoSn3", "space_group": "C2/m", "property": "Mössbauer parameters", "of": {"nucleus": "119Sn"}, "method": {"name": "r²SCAN", "program": "dft", "known_error": "In our tests its isomer shifts missed 27 measured ones by 0.12 mm/s on average, and its splittings were typically a quarter off, and too large for tin(II)."}, "notes": ["The parameters are for atoms at rest. Velocities are for the γ ray of 23.87 keV. The splitting has the sign of eQVzz, for the excited level's tabulated quadrupole moment Q of −132 mb (Stone, IAEA, INDC(NDS)-0833, 2021). A site's number counts its element's sites in the structure's order.", "The hyperfine field rests on the calculated magnetic order, leaves out its orbital and dipolar parts, and isn't given as a value. At Sb in Pd₂MnSb it was 15% too large (Phys. Rev. C 13, OSTI 7362589).", "The isomer shift is against CaSnO₃ or SnO₂, from the density at the nucleus by a straight line that is fitted to the measured shifts of 27 sites. How well it ranks similar crystals hasn't been tested.", "Spin–orbit coupling is left out, which can move the gradients at and beside Sn. In our tests it moved some heavy elements' by next to nothing, and Bi's in Bi₂Se₃ by over half.", "The gradients are those of the magnetic state, whose order, uneven filling of the orbitals or slight distortion can give a site a gradient or an asymmetry that the structure's symmetry forbids.", "The remaining notes are on the crystal's structure and ground state.", "r²SCAN puts the magnetic metals Cr, Fe and Co too low in energy beside many of their compounds, so one that has been made can seem unstable, most of all where that element is among its competing phases.", "r²SCAN can give a metal moments that are too large, or that the real one lacks, and can choose the wrong order."], "values": {"sites": {"Sn1": {"isomer_shift_mm_per_s": 1.78, "quadrupole_splitting_mm_per_s": -1.46, "Vzz_1e21_V_per_m2": 17.6, "asymmetry": 0.09, "Vzz_axis": "along a", "contact_hyperfine_field_T": null}, "Sn2": {"isomer_shift_mm_per_s": 1.89, "quadrupole_splitting_mm_per_s": 1.02, "Vzz_1e21_V_per_m2": -12.3, "asymmetry": 0.03, "Vzz_axis": "along b", "contact_hyperfine_field_T": null}, "Sn3": {"isomer_shift_mm_per_s": 1.79, "quadrupole_splitting_mm_per_s": -1.31, "Vzz_1e21_V_per_m2": 15.8, "asymmetry": 0.08, "Vzz_axis": "towards a neighbouring Sn", "contact_hyperfine_field_T": null}}, "mean_isomer_shift_mm_per_s": 1.82}, "structure": {"cell": {"a": 11.196, "b": 4.376, "c": 14.941, "beta": 108.82}, "sites": [["Y", "4i", 0.0248, 0, 0.3818], ["Y", "4i", 0.0992, 0, 0.9207], ["Y", "4i", 0.2396, 0, 0.2373], ["Co", "4i", 0.2658, 0, 0.6157], ["Sn", "4i", 0.3497, 0, 0.4597], ["Sn", "4i", 0.3726, 0, 0.923], ["Sn", "4i", 0.4761, 0, 0.7648]], "relaxed_in": "r²SCAN", "starting_structure": "a calculated one from the Alexandria database"}, "ground_state": {"method": "r²SCAN", "program": "dft", "energy_above_hull_meV_per_atom": 56, "magnetic_order": "antiferromagnetic"}, "notes_on_the_results": {"notes": ["At Sn1 the calculation gives a contact hyperfine field of size 6.3 T.", "At Sn2 the calculation gives a contact hyperfine field of size 2.5 T.", "At Sn3 the calculation gives a contact hyperfine field of size 0.8 T.", "By Löwdin's projections, Sn1's valence shell holds 1.41 s and 3.18 p electrons, of which the p orbital along the axis of Vzz holds 0.92 electrons, and the two across it 1.13 each on average; Sn2's valence shell holds 1.35 s and 3.08 p electrons, of which the p orbital along the axis of Vzz holds 1.15 electrons, and the two across it 0.97 each on average; Sn3's valence shell holds 1.34 s and 3.21 p electrons, of which the p orbital along the axis of Vzz holds 0.92 electrons, and the two across it 1.15 each on average. These counts move charge from anions to cations, so they compare only between sites with like neighbours, and to about 0.03 electron. In our tests such counts followed large changes of a gradient, but not always those of about 10%. In a few test crystals an s electron was worth about +3.6 mm/s of shift, and a p electron −0.4."]}, "run_times": {"this_property": ["r²SCAN single point with electric field gradients, 2 runs (28 atoms, spin-polarised): 91 s (72 k-points) and 3.1 min (144 k-points) on 16 vCPUs (AMD EPYC).", "r²SCAN single point (28 atoms, 144 k-points, spin-polarised): 3.4 min on 16 vCPUs (AMD EPYC).", "Together these used 2.1 vCPU-hours."]}}